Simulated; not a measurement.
{"formula": "Ba3GeAs4", "space_group": "Pnma", "property": "band gap", "method": {"name": "HSE06, without phonons or spin–orbit coupling, but for the values that name the coupling", "program": "dft", "known_error": "In our tests on 150 semiconductors to which it gave 1 to 4 eV, HSE06 missed the measured gap by 0.3 eV on average, and was up to about 1 eV too narrow in ionic ones."}, "notes": ["HSE06's band edges were sought on its k-mesh, at points where the ground state's bands lie at or near their edges, and where its own levels pointed to a narrower gap. So a place that symmetry doesn't fix is usually taken from those bands, and is only rough.", "Coordinates of k are in the reciprocal axes of the conventional cell."], "structure": {"cell": {"a": 8.647, "b": 11.055, "c": 10.104}, "sites": [["Ba", "4c", 0.1603, 0.25, 0.0914], ["Ba", "8d", 0.0346, 0.5487, 0.3138], ["Ge", "4c", 0.2715, 0.25, 0.5531], ["As", "4c", 0.043, 0.25, 0.4144], ["As", "4c", 0.2071, 0.25, 0.7818], ["As", "8d", 0.1311, 0.5452, 0.9702]], "relaxed_in": "r²SCAN+rVV10", "starting_structure": "a calculated one from the Alexandria database"}, "values": {"band_gap_eV": 1.16, "gap_type": "indirect", "valence_top_at": "near k = (0.44, 0, 0)", "conduction_bottom_at": "near k = (0.2, 0, 0)", "least_direct_gap_eV": 1.2, "least_direct_gap_at": "near k = (0.35, 0, 0)", "band_gap_with_spin_orbit_eV": 1.15}, "ground_state": {"method": "r²SCAN+rVV10", "program": "dft", "energy_above_hull_meV_per_atom": 16, "band_gap_eV": 0.86, "magnetic_order": "none"}, "notes_on_the_results": {"notes": ["At their nearest, the two edges' k-points lie 0.17 Å⁻¹ apart.", "The gap with spin–orbit coupling is HSE06's, less the 0.01 eV that the coupling takes from the gap in r²SCAN on this structure."]}, "run_times": {"this_property": ["HSE06 single point with band energies (32 atoms, 8 k-points, bands at 8 k-points): 95 s on 32 vCPUs (Intel Xeon).", "r²SCAN single point (32 atoms, 12 k-points): 44 s on 4 vCPUs (Intel Xeon).", "r²SCAN single point (32 atoms, 54 k-points): 14 s on 16 vCPUs (AMD EPYC).", "r²SCAN single point with band energies, 3 runs (32 atoms, 36 k-points): from 16 s (bands at 7 k-points) to 39 s (bands at 59 k-points) on 16 vCPUs (AMD EPYC), summing to 74 s.", "r²SCAN+SOC single point with band energies (32 atoms, 16 k-points, with a search for the band edges over many further k-points): 53 s on 16 vCPUs (AMD EPYC).", "Together these used 91 vCPU-minutes.", "Of these, the runs added for a study of the band edges with spin–orbit coupling (methods run: r²SCAN, r²SCAN+SOC) used 41 vCPU-minutes.", "A calculation may also rest on runs that weren't added for it."]}}